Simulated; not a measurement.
{"formula": "CsMgCl3·6H2O", "space_group": "C2/c", "property": "surface energy and band edges", "of": {"face": "(0 0 1)", "termination": "half a plane of CsCl2, with H at 1.02 Å beneath it as cut"}, "method": {"name": "r²SCAN on a slab, with HSE06 for the band edges that are marked so", "program": "dft", "known_error": "In our tests on ten faces, ionisation energies were on average 0.4 eV off in HSE06 and 0.8 in r²SCAN, and up to 1.1 and 1.7 too low (MgO), and seven faces' affinities 0.3 and 0.4 eV off on average, and up to 0.9 and 1.2; the surface energy is untested."}, "notes": ["The band edges are the crystal's own, and leave out the face's states in the gap.", "The cut leaves half of one plane on each side, and a face that ends in a whole plane can have very different values.", "The cut breaks 6.6 Cs–Cl (3.37 to 3.39 Å) bonds per nm², besides 8.7 H–Cl (2.21 to 2.27 Å) contacts, for the two new faces together.", "The slab is bare and stoichiometric. A learned potential (PET-OMat) chose its cut and starting positions, from which r²SCAN relaxed it, with its middle held. A reconstruction may have been missed.", "The remaining notes are on the crystal's structure and ground state.", "The gap in r²SCAN is typically 20 to 30% too narrow, by our tests."], "caution": "Some of these results are doubtful; see the notes after them.", "values": {"surface_energy_J_per_m2": 0.23, "ionisation_energy_eV": 6.93, "electron_affinity_eV": 1.37, "ionisation_energy_hse06_eV": 7.54, "electron_affinity_hse06_eV": 1.14, "gap_at_face_eV": 5.06, "filled_surface_states_above_valence_top_eV": 0.51, "tensile_surface_stress_averaged_over_directions_N_per_m": 0.2, "outer_atoms_move_out_from_slab_middle_A": {"Cl": {"least": -0.73, "greatest": -0.38}, "Cs": 0.13}}, "structure": {"cell": {"a": 9.462, "b": 9.666, "c": 13.523, "beta": 90.35}, "sites": [["Cs", "4e", 0, 0.4818, 0.25], ["Mg", "4a", 0, 0, 0], ["O", "8f", 0.0842, 0.1887, 0.9623], ["O", "8f", 0.0971, 0.0107, 0.137], ["O", "8f", 0.1805, 0.093, 0.4441], ["H", "8f", 0.0519, 0.2814, 0.9793], ["H", "8f", 0.1244, 0.0708, 0.6748], ["H", "8f", 0.1404, 0.1997, 0.9027], ["H", "8f", 0.146, 0.0891, 0.1669], ["H", "8f", 0.1962, 0.1426, 0.3825], ["H", "8f", 0.2262, 0.4295, 0.5298], ["Cl", "4b", 0, 0.5, 0], ["Cl", "8f", 0.2331, 0.2487, 0.7547]], "relaxed_in": "r²SCAN", "starting_structure": "a measured one from the Crystallography Open Database", "slab": {"atoms": 184, "thickness_A": 27.0, "surface_cell": {"a": 9.46, "b": 9.67, "gamma": 90.0}}}, "ground_state": {"method": "r²SCAN", "program": "dft", "energy_above_hull_meV_per_atom": 0, "magnetic_order": "none"}, "notes_on_the_results": {"notes": ["Relaxing moves H atoms by up to 2.3 Å, so the values are of a face that has rearranged, and may no longer end as it was cut.", "Another cut of this face gives 0.21 J/m², as the mean of its two sides.", "The remaining notes are on the crystal's structure and ground state.", "The crystal's relaxation began in space group P1 with 46 atoms in the primitive cell, and ended within 0.03 Å of the higher symmetry of space group C2/c."]}, "run_times": {"this_property": ["The learned potential PET-OMat, first guess at the structure, which DFT may not use (46 atoms): 21 s on 4 vCPUs (AMD EPYC).", "The learned potential PET-OMat, screening and relaxations of candidate slabs, 5 runs: from 3.5 min (at most 128 atoms, 1 face) to 19 min (at most 200 atoms, 9 faces) on 16 vCPUs, summing to 50 min.", "r²SCAN single point, 27 runs: from 13 s (92 atoms, 2 k-points, cell with vacuum) to 5.5 min (138 atoms, 32 k-points, cell with vacuum) on 16 vCPUs (AMD EPYC), summing to 39 min.", "r²SCAN relaxation in a fixed cell, 8 runs (cell with vacuum): from 53 s (92 atoms, 6 k-points, 7 steps) to 6.4 min (230 atoms, 4 k-points, 8 steps) on 16 vCPUs, summing to 17 min.", "r²SCAN single point with band energies, 5 runs: from 10 s (46 atoms, 12 k-points, bands at 1 k-point) to 4.8 min (230 atoms, 6 k-points, bands at 14 k-points, cell with vacuum) on 16 vCPUs (AMD EPYC), summing to 14 min.", "r²SCAN single point with band energies (46 atoms, 8 k-points, bands at 1 k-point): 20 s on 4 vCPUs (AMD EPYC).", "HSE06 single point with band energies (46 atoms, 8 k-points, bands at 3 k-points): 37 s on 16 vCPUs (AMD EPYC).", "HSE06 single point, 3 runs (92 atoms, cell with vacuum): from 62 s (4 k-points) to 75 s (2 k-points) on 16 vCPUs (AMD EPYC), summing to 3.3 min.", "Together these used 33 vCPU-hours.", "These runs were for 7 cuts of its faces together."]}}